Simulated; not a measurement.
{"formula": "Mn3(PO4)2", "space_group": "P2_1/c", "property": "effective masses", "method": {"name": "r²SCAN+U without spin–orbit coupling or phonons, as the bare bands' conductivity masses, averaged over each edge's carriers at 300 K", "program": "The DFT code and BoltzTraP2 26.3.1", "known_error": "We have no test on magnets, whose masses depend strongly on the functional and the U."}, "notes": ["A carrier's mass is the harmonic mean over directions.", "The distance to the next band is the least at one k-point, among the states within 0.1 eV of the edge.", "The moments are held in their order, which a real crystal may have lost at 300 K. Another order, even of nearly the same energy, can halve or double a heavy mass.", "These masses can depend strongly on the U, and with the same U two codes differed by a quarter in one of our tests. Real carriers in such a crystal may hop as small polarons, which are left out.", "Coordinates of k are in the reciprocal axes of the conventional cell.", "The remaining notes are on the crystal's structure and ground state.", "A crystal with this formula and space group has been made, but this one began from another, predicted structure, and needn't have the same arrangement of atoms.", "In our tests on oxides of divalent Mn or Ni, the gap in r²SCAN with a U was mostly too narrow, by up to 1.8 eV.", "r²SCAN+U can choose the wrong magnetic order, or give one to a crystal that really has none."], "values": {"electron_mass_mₑ": 0.52, "electron_masses_by_direction_mₑ": {"at 6° from [10−1]": 0.51, "along b": 0.52, "at 24° from [101]": 0.53}, "electron_density_of_states_mass_mₑ": 0.51, "effective_density_of_conduction_states_at_300_K_per_cm3": 9.1e+18, "conduction_bottom_at": "Γ", "distance_to_the_next_conduction_band_of_its_spin_eV": 0.89, "hole_mass_mₑ": 2.8, "hole_masses_by_direction_mₑ": {"at 16° from the normal to the ab plane": 1.8, "along b": 2.9, "at 16° from a": 6.2}, "hole_density_of_states_mass_mₑ": 3.2, "effective_density_of_valence_states_at_300_K_per_cm3": 1.4e+20, "valence_top_at": "zone-boundary point k = (0.5, 0.5, 0)", "distance_to_the_next_valence_band_of_its_spin_eV": 0.13}, "structure": {"cell": {"a": 6.191, "b": 4.895, "c": 10.6, "beta": 90.6}, "sites": [["Mn", "2a", 0, 0, 0], ["Mn", "4e", 0.2658, 0.0134, 0.7174], ["P", "4e", 0.239, 0.5684, 0.8987], ["O", "4e", 0.0364, 0.7167, 0.8387], ["O", "4e", 0.22, 0.2431, 0.3925], ["O", "4e", 0.2476, 0.6757, 0.0352], ["O", "4e", 0.4274, 0.6748, 0.8192]], "relaxed_in": "r²SCAN+U (U = 1.7 eV on Mn)", "starting_structure": "a calculated one from the Materials Project"}, "ground_state": {"method": "r²SCAN+U", "program": "dft", "energy_above_hull_meV_per_atom": 0, "magnetic_order": "antiferromagnetic"}, "run_times": {"this_property": ["r²SCAN+U single point with band energies, 5 runs (26 atoms, 120 k-points, spin-polarised): from 26 s (bands at 85 k-points) to 2.4 min (bands at 300 k-points) on 16 vCPUs, summing to 7.9 min.", "BoltzTraP2, band interpolation and Boltzmann transport (26 atoms, 10 bands, 617 irreducible k-points): 8 s on 4 vCPUs (AMD EPYC).", "Together these used 2.1 vCPU-hours."]}}